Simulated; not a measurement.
{"formula": "BaGd2CuO5", "space_group": "Pnma", "property": "a calculation that gave no result", "of": "the electronic and static permittivities, Born charges and optical vibrations at Γ", "method": {"name": "the dielectric response, starting from the crystal as relaxed in r²SCAN+D3", "program": "our DFT code", "in_general": "Perturbation theory gives the electronic permittivity and, except in most magnets, the Born charges. Where it can't take the ground state's functional, another stands in. Harmonic vibrations give the ions' part. Against measurements, r²SCAN's electronic permittivity was typically 5% off (HSE06's 2%), at worst 31% high or 66% low, and the top frequency 3%. Across 120 crystals, r²SCAN's static permittivity was typically 4% off below 20, and 21% above. Our DFT code gives the electrons' response and force constants. A repeat uses VASP. Our own scripts take slopes where runs give only forces or Berry phases, impose symmetry and sum rules, find the modes, and apply Gonze and Lee's formulas."}, "notes": ["Its times may leave out other runs that it had begun."], "structure": {"cell": {"a": 12.24, "b": 5.703, "c": 7.197}, "sites": [["Ba", "4c", 0.0943, 0.25, 0.0688], ["Gd", "4c", 0.2115, 0.25, 0.6143], ["Gd", "4c", 0.4257, 0.25, 0.8957], ["Cu", "4c", 0.3395, 0.25, 0.2842], ["O", "4c", 0.4007, 0.25, 0.5775], ["O", "8d", 0.0667, 0.5099, 0.669], ["O", "8d", 0.2276, 0.0071, 0.352]], "relaxed_in": "r²SCAN+D3", "starting_structure": "a calculated one from the Materials Project"}, "notes_on_the_results": {"notes": ["The electrons settled in another magnetic state."]}, "run_times": {"this_calculation": ["Our DFT code, r²SCAN+D3 single point with Berry-phase polarisation, 2 runs (36 atoms, 60 k-points, spin-polarised): 4.0 to 5.5 min each on 16 vCPUs (AMD EPYC)."]}}